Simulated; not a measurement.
{"formula": "Sr3Tc2O7", "space_group": "I4/mmm", "property": "altermagnetism and spin splitting", "method": {"name": "r²SCAN", "program": "dft", "known_error": "Its classing of a given order agreed with a second analysis for all 137 antiferromagnets in our tests, so it is as sure as the calculated order and structure."}, "notes": ["The remaining notes are on the crystal's structure and ground state.", "r²SCAN can choose the wrong magnetic order, or give one to a crystal that really has none."], "caution": "The crystal's structure or ground state is in some doubt; see the notes after the results.", "values": {"is_altermagnet": false, "largest_spin_moment_within_a_sphere_μB": 1.47}, "structure": {"cell": {"a": 3.945, "c": 20.561}, "sites": [["Sr", "2a", 0, 0, 0], ["Sr", "4e", 0, 0, 0.1852], ["Tc", "4e", 0, 0, 0.4018], ["O", "2b", 0, 0, 0.5], ["O", "4e", 0, 0, 0.3037], ["O", "8g", 0, 0.5, 0.0973]], "relaxed_in": "r²SCAN", "starting_structure": "a calculated one from the Alexandria database"}, "ground_state": {"method": "r²SCAN", "program": "dft", "energy_above_hull_meV_per_atom": 0, "magnetic_order": "antiferromagnetic"}, "notes_on_the_results": {"notes": ["In the calculated order, spins are opposed in all of the Tc–Tc pairs at 3.95 Å and in all at 4.04 Å. The real crystal's pattern can be another.", "It isn't an altermagnet, since a translation takes one spin's atoms to the other's, which makes the two spins' bands the same at every k-point. None of the orders that were searched is one.", "The remaining notes are on the crystal's structure and ground state.", "Without a U, the gap in r²SCAN of a compound with moments on an open d shell can be several times too narrow."]}}